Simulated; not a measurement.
{"formula": "Y4AsPSe2", "space_group": "P2/m", "property": "phonon-limited electrical resistivity", "method": {"name": "Harmonic phonons and their coupling to the electrons by linear response in r²SCAN, without spin–orbit coupling, and then the Boltzmann equation, whose result our own script scales to the converged plasma energy", "program": "dft", "known_error": "In our tests it gave 0.35 to 1.6 times the measured resistivities of 37 compounds, and typically 0.85 times."}, "notes": ["As and P are ordered here on sites with like surroundings, over which a real sample may mix them at random. The resistivity is the ordered model's. Scattering by disorder is left out, and can far outweigh the phonons', so the disordered alloy's may be many times higher.", "The mesh of phonons stands for a supercell 12 Å wide. The electrons' smearing of 0.4 eV, with which the phonons were calculated, can hide a weak charge-density wave. For the sums over the Fermi surface, the phonons and their coupling were interpolated onto a much denser mesh.", "The resistivity that is given without an axis is the inverse of the conductivity's mean over directions, the mean free path is a mean too, and the plasma energy a root mean square.", "In our tests on 20 superconductors, λ in r²SCAN was typically 1.5 times the value inferred from experiment."], "caution": "Some of these results are doubtful; see the notes after them.", "values": {"resistivity_300K_microohm_cm": 20, "principal_resistivity_300K_microohm_cm": [18, 18, 24], "directions_of_principal_resistivity": ["along b", "at 1° to a", "at 18° to c"], "resistivity_rise_300K_percent_per_K": 0.37, "resistivity_77K_microohm_cm": 2.9, "resistivity_of_8nm_wire_along_best_of_three_axes_300K_microohm_cm": 40, "current_weighted_mean_free_path_300K_nm": 9.5, "drude_lifetime_300K_fs": 12, "electronic_thermal_conductivity_by_wiedemann_franz_300K_W_per_m_K": 37, "plasma_energy_eV": 4.5, "principal_plasma_energy_eV": [4.0, 4.7, 4.8], "directions_of_principal_plasma_energy": ["at 18° to c", "at 1° to a", "along b"], "root_mean_square_fermi_speed_1e6_m_per_s": 0.73, "states_of_both_spins_at_fermi_level_per_eV_per_atom": 0.35, "electron_phonon_coupling_lambda": 0.3, "transport_electron_phonon_coupling": 0.36, "phonon_energy_below_which_half_of_the_transport_coupling_lies_meV": 18, "phonon_energy_below_which_half_of_the_resistivity_at_77K_lies_meV": 16}, "structure": {"cell": {"a": 7.036, "b": 4.057, "c": 7.097, "beta": 109.27}, "sites": [["Y", "2m", 0.2612, 0, 0.7687], ["Y", "2n", 0.2495, 0.5, 0.2343], ["As", "1a", 0, 0, 0], ["P", "1e", 0.5, 0.5, 0], ["Se", "1f", 0, 0.5, 0.5], ["Se", "1g", 0.5, 0, 0.5]], "relaxed_in": "r²SCAN", "starting_structure": "a calculated one from the Alexandria database"}, "ground_state": {"method": "r²SCAN", "program": "dft", "energy_above_hull_meV_per_atom": 1, "magnetic_order": "none"}, "notes_on_the_results": {"notes": ["In μΩ cm, the resistivity is 1207 times the transport coupling, λ_tr, over the square of the plasma energy in eV, times 0.95 for how fully 300 K excites the phonons, and times 0.97 for the rest: the current favours the states that scatter least, and the bands change within kT of the Fermi level. The rise with temperature and the value at 77 K are by Ziman's formula, which at 77 K lay 10 to 80% above the full Boltzmann equation in our tests.", "The wire is a square one along b, the best of three directions at right angles, whose walls scatter every electron diffusely. Wires in other directions may differ: in our two tests on cubic metals, they gave up to 7% more in NiAl, and about twice as much in ReO₃.", "The mean free path isn't scaled to the converged plasma energy, and its convergence with the mesh for the Fermi surface wasn't checked. With an eighth of the points on the mesh for the Fermi surface, the resistivity comes out 2% lower, and changes by up to 3% along single directions, and the wire's differs by 1%. The full mesh's density of states is within 3% of the converged one. The phonons' own mesh wasn't refined. The phonons were calculated directly at none of the wavevectors that would double the primitive cell, so an instability there could be missed."]}, "run_times": {"this_property": ["r²SCAN single point (8 atoms, 54 k-points): 7 s on 4 vCPUs (Intel Xeon).", "r²SCAN single point (8 atoms, 432 k-points): 15 s on 16 vCPUs (Intel Xeon).", "r²SCAN relaxation (8 atoms, 224 k-points, 2 steps): 10 s on 16 vCPUs (Intel Xeon).", "r²SCAN DFPT electron–phonon coupling with its ground state, Boltzmann resistivity and Eliashberg equations (8 atoms, 243 k-points, 9-point q-mesh, 4,608-point fine k- and q-mesh): 20 min on 60 vCPUs (Intel Xeon).", "Together these used 20 vCPU-hours."]}}